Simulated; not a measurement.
{"formula": "C36H30As2N2O4Pd", "space_group": "P-1", "property": "band gap", "method": {"name": "HSE06, without phonons or spin–orbit coupling, but for the values that name the coupling", "program": "dft", "known_error": ""}, "notes": ["If this gap lies between the filled and the empty d levels of Pd, excitations within that shell can absorb light far below it.", "Coordinates of k are in the reciprocal axes of the conventional cell."], "values": {"band_gap_eV": 3.83, "gap_type": "indirect", "valence_top_at": "zone-boundary point k = (0.5, −0.5, 0.5)", "conduction_bottom_at": "zone-boundary point k = (0.5, 0, 0)", "least_direct_gap_eV": 3.95, "least_direct_gap_at": "zone-boundary point k = (0.5, −0.5, 0.5)", "band_gap_with_spin_orbit_eV": 3.83}, "structure": {"cell": {"a": 9.475, "b": 9.909, "c": 10.051, "alpha": 112.36, "beta": 90.4, "gamma": 115.2}, "sites": [["N", "2i", 0.2083, 0.145, 0.9639], ["H", "2i", 0.0404, 0.2848, 0.7928], ["H", "2i", 0.0514, 0.0234, 0.3361], ["H", "2i", 0.1192, 0.5341, 0.752], ["H", "2i", 0.0903, 0.767, 0.5056], ["H", "2i", 0.2016, 0.0692, 0.5659], ["H", "2i", 0.2191, 0.8415, 0.1403], ["H", "2i", 0.2936, 0.5447, 0.4579], ["H", "2i", 0.295, 0.8468, 0.9285], ["H", "2i", 0.3179, 0.458, 0.1422], ["H", "2i", 0.3536, 0.8428, 0.4383], ["H", "2i", 0.396, 0.3492, 0.739], ["H", "2i", 0.3993, 0.7123, 0.1077], ["H", "2i", 0.4478, 0.5872, 0.6822], ["H", "2i", 0.4121, 0.0806, 0.3852], ["H", "2i", 0.4437, 0.0843, 0.1418], ["Pd", "1a", 0, 0, 0], ["C", "2i", 0.006, 0.4816, 0.7833], ["C", "2i", 0.0392, 0.6605, 0.195], ["C", "2i", 0.0942, 0.4455, 0.1981], ["C", "2i", 0.1382, 0.1468, 0.4123], ["C", "2i", 0.1628, 0.2818, 0.3839], ["C", "2i", 0.1756, 0.8031, 0.7218], ["C", "2i", 0.1847, 0.7301, 0.1562], ["C", "2i", 0.1923, 0.8017, 0.5839], ["C", "2i", 0.222, 0.1724, 0.5409], ["C", "2i", 0.2399, 0.5149, 0.158], ["C", "2i", 0.2738, 0.4402, 0.4804], ["C", "2i", 0.2855, 0.658, 0.138], ["C", "2i", 0.3075, 0.8465, 0.8213], ["C", "2i", 0.3328, 0.331, 0.6384], ["C", "2i", 0.3413, 0.8453, 0.5462], ["C", "2i", 0.36, 0.4641, 0.6074], ["C", "2i", 0.4555, 0.8879, 0.7825], ["C", "2i", 0.4725, 0.8883, 0.6453], ["As", "2i", 0.0249, 0.2392, 0.2149], ["O", "2i", 0.2074, 0.1765, 0.8569], ["O", "2i", 0.3332, 0.2026, 0.0511]], "relaxed_in": "r²SCAN+rVV10", "starting_structure": "a measured one from the Crystallography Open Database"}, "ground_state": {"method": "r²SCAN+rVV10", "program": "dft", "energy_above_hull_meV_per_atom": 294, "band_gap_eV": 2.99, "magnetic_order": "none"}, "notes_on_the_results": {"notes": ["Spin–orbit coupling doesn't change the gap in r²SCAN on this structure, and so is taken not to change HSE06's."]}, "run_times": {"this_property": ["HSE06 single point with band energies (75 atoms, 12 k-points, bands at 6 k-points): 66 s on 32 vCPUs (Intel Xeon).", "r²SCAN single point, 2 runs (75 atoms): 16 s (18 k-points) and 59 s (60 k-points) on 16 vCPUs (Intel Xeon).", "r²SCAN single point with band energies, 3 runs (75 atoms, 18 k-points): from 43 s (bands at 30 k-points) to 60 s (bands at 70 k-points) on 16 vCPUs (Intel Xeon), summing to 2.7 min.", "r²SCAN+SOC single point with band energies (75 atoms, 18 k-points, with a search for the band edges over many further k-points): 56 s on 16 vCPUs (Intel Xeon).", "Together these used 1.9 vCPU-hours.", "Of these, the runs added for a study of the band edges with spin–orbit coupling (methods run: r²SCAN, r²SCAN+SOC) used 78 vCPU-minutes.", "A calculation may also rest on runs that weren't added for it."]}}